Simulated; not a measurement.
{"formula": "NbNi3", "space_group": "Pmmn", "property": "relaxed structure and ground state", "method": {"name": "r²SCANh", "program": "dft", "in_general": "The crystal is relaxed with density functional theory in a plane-wave PAW code, using r²SCANh, a hybrid of r²SCAN with a tenth of exact exchange, with spin. DFT starts from a learned potential's guess (PET-MAD or PET-OMat) where that lies near the starting structure, and from the starting structure too where the guess goes far. A few collinear magnetic orders are tried wherever a moment survives, and the relaxation keeps the starting symmetry unless such an order lowers it. All this is at 0 K, for perfectly ordered crystals, without zero-point energy, spin–orbit coupling, a Hubbard U or long-range dispersion forces. Here r²SCAN relaxes each crystal first and searches its magnetic orders. r²SCANh then relaxes it again on a coarser k-mesh, and its energy is corrected to the usual mesh by the change that r²SCAN shows between the two. That leaves an error of about 2 meV per atom in an insulator, and up to 20 in a metal. Where both functionals give a crystal no moments and a gap of over 0.15 eV, and r²SCAN shows that the coarser mesh displaces its structure, that is corrected in the same way.", "caveats": ["Elemental Ni's magnetic order and energy are in doubt, since its d orbitals have several states. In our tests in HSE06, a ferromagnet of lower symmetry lay 0.05 eV per atom below the cubic one that was compared."]}, "notes": ["r²SCANh began from r²SCAN's result, and ran on a coarser k-mesh. Its energy is corrected to the usual mesh by the change that r²SCAN shows between the two, which in a metal leaves it uncertain by 5 to 20 meV per atom.", "Elemental Ni's magnetic order and energy are in doubt, since its d orbitals have several states. In our tests in HSE06, a ferromagnet of lower symmetry lay 0.05 eV per atom below the cubic one that was compared."], "values": {"volume_Å3_per_atom": 11.9, "density_g_per_cm3": 9.38, "formation_energy_eV_per_atom": -0.258, "band_gap_eV": 0.0, "magnetic_order": "none"}, "structure": {"origin_choice": 2, "cell": {"a": 4.203, "b": 5.038, "c": 4.498}, "sites": [["Nb", "2a", 0.25, 0.25, 0.1504], ["Ni", "2b", 0.25, 0.75, 0.1817], ["Ni", "4e", 0.25, 0.001, 0.6587]], "relaxed_in": "r²SCANh", "starting_structure": "a measured one from the Crystallography Open Database", "before_relaxation": {"space_group": "Pmmn", "origin_choice": 2, "cell": {"a": 4.25, "b": 5.11, "c": 4.54}, "sites": [["Nb", "2a", 0.25, 0.25, 0.167], ["Ni", "2b", 0.25, 0.75, 0.167], ["Ni", "4e", 0.25, 0, 0.667]]}}, "measured": ["Measured at an unlisted temperature: a = 4.250 Å, b = 5.110 Å and c = 4.540 Å (Zhurnal Neorganicheskoi Khimii 3, 1626, 1958; COD 1522733). The relaxed volume is 3.4% smaller. In the measured cell, the relaxed fractional coordinates put every atom within 0.08 Å of its measured place."], "notes_on_the_results": {"notes": ["Relaxed NbNi₃: space group Pmmn, 8 atoms in the primitive cell, 11.90 Å³ per atom, 9.38 g/cm³", "Neighbours: Nb has 12 Ni at 2.52 to 2.61 Å [anticuboctahedron]. Ni1 has 8 Ni (2 at 2.49, 4 at 2.55 and 2 at 2.67 Å) and 4 Nb (2 at 2.52 and 2 at 2.58 Å) [anticuboctahedron]. Ni2 has 8 Ni at 2.49 to 2.67 Å and 4 Nb (1 at 2.54, 2 at 2.60 and 1 at 2.61 Å) [anticuboctahedron]. The shortest Nb–Nb distance is 3.55 Å.", "Formation energy: −0.258 eV per atom, from bcc Nb (space group Im-3m) and ferromagnetic fcc Ni (space group Fm-3m).", "Magnetism: no moments. No lower state with moments came from a search in r²SCAN, or from a start with high spins in r²SCANh.", "r²SCAN had relaxed the crystal to 12.04 Å³ per atom.", "Band gap (r²SCANh): none, so it is a metal."]}, "run_times": {"this_calculation": ["r²SCAN single point, 13 runs (8 atoms): from 12 s (336 k-points, spin-polarised, light settings) to 28 s (896 k-points) on 4 vCPUs, summing to 4.1 min.", "r²SCAN single point (16 atoms, 168 k-points, spin-polarised, light settings): 9 s on 16 vCPUs (AMD EPYC).", "r²SCAN relaxation, 2 runs (8 atoms): 6 s (420 k-points, 5 steps) and 10 s (896 k-points, 4 steps) on 16 vCPUs (AMD EPYC).", "r²SCANh single point, 3 runs (8 atoms, 128 k-points): from 37 s to 14 min (spin-polarised) on 16 vCPUs (AMD EPYC), summing to 20 min.", "r²SCANh relaxation (8 atoms, 128 k-points, 4 steps): 4.1 min on 16 vCPUs (Intel Xeon).", "Together these used 6.8 vCPU-hours."]}}